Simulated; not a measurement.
{"formula": "Y3Al", "space_group": "P6_3/mmc", "property": "Bader charges", "method": {"name": "r²SCAN, with Bader's analysis of the density", "program": "our DFT code", "known_error": "In our tests on over 100 crystals, our DFT code's and VASP's mean charges of an element differed by 0.01 e in the median, and by about 0.3 e at most, in perchlorates, where our DFT code's match a calculation with all the electrons."}, "notes": ["A Bader charge is not an oxidation state: in a salt it's usually smaller, and in an alloy it also counts how the atoms share the space.", "Our own script averages the atoms' charges, and gives any maximum of the density on a bond between two like atoms of a non-metal or metalloid to those atoms.", "Electrons between the atoms, as in an electride, count as an atom's unless the density has a maximum there."], "caution": "The crystal's structure or ground state is in some doubt; see the notes after the results.", "values": {"mean_charges_e": {"Y": 0.86, "Al": -2.32}, "mean_basin_volumes_Å3": {"Y": 22.6, "Al": 40.2}, "electrons_outside_the_atoms_per_formula_unit": 0.26}, "structure": {"cell": {"a": 6.812, "c": 5.494}, "sites": [["Y", "6h", 0.8266, 0.6532, 0.25], ["Al", "2c", "1/3", "2/3", 0.25]], "relaxed_in": "r²SCAN", "starting_structure": "a calculated one from the Open Quantum Materials Database"}, "ground_state": {"method": "r²SCAN", "program": "our DFT code", "energy_above_hull_meV_per_atom": 43, "magnetic_order": "ferromagnetic", "kind_of_order_is_decided_in_this_method": false}, "notes_on_the_results": {"notes": ["The density has maxima away from the nuclei, whose 0.26 electrons per formula unit belong to no atom.", "The basins leave out 2% of the cell, where the density is under 0.001 electrons per bohr³ or belongs to no atom.", "The remaining notes are on the crystal's structure and ground state.", "Another structure of this formula, one from Alexandria in space group Immm, lies 8 meV per atom below the crystal.", "The magnetic order is undecided, since the lowest states are too close to rank with confidence. DFT often gives a metal weak moments that the real one lacks, so this one's may not be real."]}, "run_times": {"this_property": ["Our DFT code, r²SCAN single point with Bader charges (8 atoms, 640 k-points, spin-polarised): 42 s on 4 vCPUs (AMD EPYC)."]}}